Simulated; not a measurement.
{"property": "core-level binding energies and their shifts (XPS)", "surface": "bare monoclinic HfO₂(-111)", "species": "What this step leaves on the surface.", "step": "Dissociative adsorption, on bare monoclinic HfO₂(-111): ZrCp(NMe₂)₃ dissociates at its bond to NMe₂", "equation": "ZrCp(NMe₂)₃ → Zr(C₅H₅)(NMe₂)₂* + NMe₂*", "notation": "A star marks what is bound to the surface. Cp is cyclopentadienyl and NMe₂ is dimethylamido.", "molecules": ["ZrCp(NMe₂)₃, (cyclopentadienyl)tris(dimethylamido)zirconium"], "structure_from": "r²SCAN+rVV10 in our DFT code relaxed it, after a search with a learned potential. Nothing here shows that the step occurs, and the product may have lower forms.", "series": ["Core levels after a step on several surfaces: ZrCp(NMe₂)₃ dissociates at its bond to NMe₂, changing the surface", "Core levels after a step on bare monoclinic HfO₂(-111): M(C₅H₅)(NMe₂)₃ dissociates at its bond to NMe₂, changing the central atom M", "Core levels after a step on bare monoclinic HfO₂(-111): a precursor of Zr dissociates at its bond to NMe₂, changing the rest of the precursor"], "slab": "The slab was cut from the bulk crystal, with 3 trilayers, of which the lowest is held. Its back is bare and relaxed. Here its cell has 72 O, 36 Hf, Zr, 11 C, 23 H and 3 N in all, on 1.31 nm², which makes 0.76 of the added species per nm².", "definition": "A binding energy is the energy that takes one electron out of that atom's core shell, with the other electrons relaxed and the nuclei held, as in the main line of an X-ray photoelectron spectrum (XPS). It counts from the clean face's vacuum level, with the substrate's own lines held where they are on the clean face, as spectra are aligned in practice. A measured spectrum counts from the sample's Fermi level, and so lies several eV lower, so it's the distances between the lines here, the substrate's included, that compare with one. A shift is this line less the other, so that a positive one is a higher binding energy. Its initial-state part is the change in the depth of the shell's Kohn–Sham level without a hole, and its final-state part is the rest, which is negative where the hole is better screened. Satellites, multiplets and vibrations are left out.", "method": "Plane-wave PAW DFT in VASP 6.6.1, in r²SCAN, HSE06 and PBEsol, all on that one structure, with a cutoff of 450 eV, real-space projectors, Gaussian smearing of 0.05 eV, the Γ point, and the Coulomb kernel cut off across the vacuum. The PAW files are O, Hf_sv_GW, Zr_sv, C, H and N_GW. Each energy is the difference of two self-consistent total energies, with and without the hole (ΔSCF). The hole is spherical and has no spin, and the rest of the core is frozen. The runs have no spin. The electron leaves the slab. Our own classical correction turns the thin slab, with a hole in every cell, into a thick solid with one hole. It treats the hole as a charge in a layered dielectric (after Komsa and Pasquarello, Phys. Rev. Lett. 110, 095505, 2013), whose permittivity is the slab's own answer to a field in r²SCAN. With a hole the bands' fillings are held, with few or no empty bands, so VASP's warnings of too few bands and of their order are expected. The energy is minimised until a step gains under 3 meV, or for at most 16 steps (twice, if those still gain over 30), in PBEsol from the ground state's orbitals, and then in each other functional from the last one's. That aims at the state which grows out of the ground state, though where the hole pulls an empty level down, electrons can drift into it. Charges are Bader's, from critic2, and count the hole's own. They're only a rough guide to a shift, since a hole makes its atom's basin swell, and the border between two atoms of one element moves easily. So a species' gain of Bader electrons overstates what the hole draws from the slab, most of all where its atom is bonded to the surface. A bond here is a distance within about 0.4 Å of the sum of two covalent radii.", "scale": "The calculation gives only differences, so each functional is made to match one measured line of each element, which no shift depends on: Zr 3d5/2 at 178.8 eV from the Fermi level in zirconium (as given by the X-Ray Data Booklet), with HSE06 made to match r²SCAN on ZrCl4 gas instead; N 1s at 405.52 eV in NH3 gas (as given by Jana and Herbert, 2023); C 1s at 290.84 eV in CH4 gas (as given by Wang and Chong, 2025); Hf 4f7/2 at 14.2 eV from the Fermi level in hafnium (as given by the X-Ray Data Booklet), with HSE06 made to match r²SCAN on HfCl4 gas instead; O 1s at 539.9 eV in H2O gas (as given by Ozaki et al., 2016). ", "known_errors": "Our lab check was on OH, water and small molecules on oxides, half of them on TiO₂. r²SCAN missed 14 measured shifts between two lines of one element in one sample by 0.30 eV on average, or 11% of their mean size (HSE06 by 0.31 eV and PBEsol by 0.29 eV), and by 1.1 at most, and had the right sign in 14 of the 14 of 0.2 eV or more. It missed 4 distances between lines of unlike elements by 0.34 eV on average, or 0.16% (HSE06 by 0.26 eV and PBEsol by 0.53 eV), and by 0.5 at most. That met our own marks. It had no case like this one, with such a species on this sort of substrate, so these values' errors may be larger. A transition metal's own line in a compound is less sure: r²SCAN missed 6 measured shifts of Ti, Cr, Fe and Co between gases by 0.45 eV on average, or 18% (HSE06 by 0.30 eV). The scale of Zr and Hf is set in a metallic crystal, and carries over to other materials less well. On such scales r²SCAN's binding energies of gases were off from measurements by -0.1 to +0.1 eV for Sn, -1.2 to -0.3 eV for Ti, -1.1 to -0.3 eV for Cr, +0.3 to +0.4 eV for Fe and +0.2 to +0.9 eV for Co (at most 0.3%), and no other element was tested. A distance between such a line and another element's has that error too, and shifts between like compounds should be surer. On the molecules by which we chose the PAW files, r²SCAN's shifts differed on average from those of all-electron PySCF, whose whole core relaxes, by 0.05 eV for Zr (2%; 4 molecules; 0.05 eV in the final-state part alone), 0.04 eV for N (1%; 8 molecules; 0.02 eV in the final-state part alone), 0.05 eV for C (1%; 10 molecules; 0.03 eV in the final-state part alone), 0.04 eV for Hf (2%; 3 molecules; 0.25 eV in the final-state part alone) and 0.03 eV for O (2%; 8 molecules; 0.05 eV in the final-state part alone). In tests on a few insulators and semiconductors, a line moved by 0.03 eV on average and 0.16 at most with the holes twice as far apart, at the same coverage (21 holes, in PBEsol); by 0.03 eV on average and 0.10 at most with a thicker slab (9 holes, in PBEsol); by 0.01 eV on average and 0.08 at most with a finer k-mesh (15 holes, in PBEsol); by 0.03 eV on average and 0.13 at most with a cutoff of 600 eV and exact projectors (9 holes, in r²SCAN). Between our thin slabs of one compound, the distance of the substrate's own lines from each other varies by up to about 0.4 eV (0.7 in SrTiO₃). No shift of a surface species from a free molecule was checked against measurements, and such a one also has the error of the face's vacuum level. The lines are for this coverage, and include the field of the species in the other cells. In three PBEsol tests outside metals, a quarter of the coverage moved a line by 0.14 to 0.37 eV, or 14 to 27% of the species' change to the vacuum level. A line also depends on its structure: bonds 0.02 Å shorter moved one molecule's Hf 4f by 0.22 eV.", "substrate": {"about": "Its own lines are of a hole on one atom near the clean slab's middle, which is only 4 Å under its outermost atoms, moved by their initial-state shifts to the mean of that element's atoms there.", "binding_energy_eV": {"Hf 4f7/2": {"r²SCAN": 21.57, "HSE06": 21.54, "PBEsol": 21.24}, "O 1s": {"r²SCAN": 535.48, "HSE06": 535.48, "PBEsol": 535.65}}, "standard_deviation_of_those_atoms'_levels_in_r²SCAN_eV": {"Hf": 0.1, "O": 0.33}, "electronic_permittivity_in_the_slab's_middle_in_r²SCAN": 4.5, "change_of_the_vacuum_level_from_the_clean_face's_in_r²SCAN_eV": -0.93}, "lines": [{"line": "Zr 3d5/2", "atom": "Zr1", "which_is": "Zr in C9H17N2Zr, bonded to 2 N and 5 C, and to 2 O of the surface", "atoms_like_it_with_itself": 1, "bond_lengths_ang": {"N": [2.19, 2.31], "C": [2.55, 2.55, 2.55, 2.56, 2.56], "surface O": [1.97, 2.29]}, "height_over_the_clean_face's_outermost_heavy_atom_ang": 1.4, "binding_energy_eV": {"r²SCAN": 186.66, "HSE06": 186.65, "PBEsol": 186.37}, "shifts": [{"from": "free ZrCp(NMe2)3's Zr bonded to 3 N and 5 C", "eV": {"r²SCAN": 1.2, "HSE06": 1.25, "PBEsol": 1.18}, "initial-state_part_in_r²SCAN_eV": 2.22, "final-state_part_in_r²SCAN_eV": -1.02}], "in_r²SCAN": {"bader_charge_without_and_with_the_hole_e": [2.33, 2.21], "species'_gain_of_bader_electrons_with_the_hole": 0.38, "correction_for_the_hole's_images_already_included_eV": 2.65}}, {"line": "N 1s", "atom": "N2", "which_is": "N in C9H17N2Zr, bonded to 2 C and Zr, and to Hf of the surface", "atoms_like_it_with_itself": 2, "bond_lengths_ang": {"C": [1.47, 1.47], "Zr": [2.19], "surface Hf": [2.47]}, "height_over_the_clean_face's_outermost_heavy_atom_ang": 1.6, "binding_energy_eV": {"r²SCAN": 403.46, "HSE06": 403.52, "PBEsol": 403.66}, "shifts": [{"from": "free ZrCp(NMe2)3's N bonded to 2 C and Zr (the mean of 3 such atoms, at 402.79 eV in r²SCAN, which lie from 402.59 to 402.92)", "eV": {"r²SCAN": 0.67, "HSE06": 0.71, "PBEsol": 0.67}, "initial-state_part_in_r²SCAN_eV": 1.78, "final-state_part_in_r²SCAN_eV": -1.11}], "in_r²SCAN": {"bader_charge_without_and_with_the_hole_e": [-1.3, -1.22], "species'_gain_of_bader_electrons_with_the_hole": 0.22, "range_of_the_like_atoms'_initial-state_shifts_from_this_one_eV": [0.0, 0.15], "correction_for_the_hole's_images_already_included_eV": 2.63}}, {"line": "C 1s", "atom": "C3", "which_is": "C in C9H17N2Zr, bonded to 3 H and N", "atoms_like_it_with_itself": 3, "bond_lengths_ang": {"H": [1.09, 1.1, 1.1], "N": [1.47]}, "height_over_the_clean_face's_outermost_heavy_atom_ang": 1.7, "binding_energy_eV": {"r²SCAN": 290.68, "HSE06": 290.73, "PBEsol": 290.64}, "shifts": [{"from": "free ZrCp(NMe2)3's C bonded to 3 H and N", "eV": {"r²SCAN": -0.13, "HSE06": -0.07, "PBEsol": -0.16}, "initial-state_part_in_r²SCAN_eV": 1.09, "final-state_part_in_r²SCAN_eV": -1.22}], "in_r²SCAN": {"bader_charge_without_and_with_the_hole_e": [0.26, -0.82], "species'_gain_of_bader_electrons_with_the_hole": 0.18, "range_of_the_like_atoms'_initial-state_shifts_from_this_one_eV": [-0.33, 0.02], "correction_for_the_hole's_images_already_included_eV": 2.62}}, {"line": "C 1s", "atom": "C4", "which_is": "C in C9H17N2Zr, bonded to 3 H and N", "atoms_like_it_with_itself": 1, "bond_lengths_ang": {"H": [1.1, 1.1, 1.1], "N": [1.47]}, "height_over_the_clean_face's_outermost_heavy_atom_ang": 1.6, "binding_energy_eV": {"r²SCAN": 291.07, "HSE06": 291.12, "PBEsol": 291.0}, "shifts": [{"from": "free ZrCp(NMe2)3's C bonded to 3 H and N", "eV": {"r²SCAN": 0.26, "HSE06": 0.32, "PBEsol": 0.2}, "initial-state_part_in_r²SCAN_eV": 1.6, "final-state_part_in_r²SCAN_eV": -1.34}], "in_r²SCAN": {"bader_charge_without_and_with_the_hole_e": [0.23, -0.84], "species'_gain_of_bader_electrons_with_the_hole": 0.19, "correction_for_the_hole's_images_already_included_eV": 2.6}}, {"line": "N 1s", "atom": "N5", "which_is": "N in C2H6N, bonded to 2 C, and to Hf of the surface", "atoms_like_it_with_itself": 1, "bond_lengths_ang": {"C": [1.44, 1.44], "surface Hf": [2.09]}, "height_over_the_clean_face's_outermost_heavy_atom_ang": 1.2, "binding_energy_eV": {"r²SCAN": 402.13, "HSE06": 402.15, "PBEsol": 402.35}, "shifts": [{"from": "free ZrCp(NMe2)3's N bonded to 2 C and Zr (the mean of 3 such atoms, at 402.79 eV in r²SCAN, which lie from 402.59 to 402.92)", "eV": {"r²SCAN": -0.66, "HSE06": -0.66, "PBEsol": -0.64}, "initial-state_part_in_r²SCAN_eV": 0.2, "final-state_part_in_r²SCAN_eV": -0.86}], "in_r²SCAN": {"bader_charge_without_and_with_the_hole_e": [-1.26, -1.2], "species'_gain_of_bader_electrons_with_the_hole": 0.26, "correction_for_the_hole's_images_already_included_eV": 2.57}}, {"line": "C 1s", "atom": "C6", "which_is": "C in C9H17N2Zr, bonded to H, 2 C and Zr", "atoms_like_it_with_itself": 5, "bond_lengths_ang": {"H": [1.08], "C": [1.41, 1.42], "Zr": [2.55]}, "height_over_the_clean_face's_outermost_heavy_atom_ang": 2.9, "binding_energy_eV": {"r²SCAN": 290.19, "HSE06": 290.32, "PBEsol": 290.24}, "shifts": [{"from": "free ZrCp(NMe2)3's C bonded to H, 2 C and Zr", "eV": {"r²SCAN": 0.36, "HSE06": 0.37, "PBEsol": 0.35}, "initial-state_part_in_r²SCAN_eV": 1.28, "final-state_part_in_r²SCAN_eV": -0.92}], "in_r²SCAN": {"bader_charge_without_and_with_the_hole_e": [-0.15, -1.28], "species'_gain_of_bader_electrons_with_the_hole": 0.2, "range_of_the_like_atoms'_initial-state_shifts_from_this_one_eV": [-0.21, 0.03], "correction_for_the_hole's_images_already_included_eV": 2.78}}, {"line": "C 1s", "atom": "C7", "which_is": "C in C2H6N, bonded to 3 H and N", "atoms_like_it_with_itself": 2, "bond_lengths_ang": {"H": [1.1, 1.1, 1.1], "N": [1.44]}, "height_over_the_clean_face's_outermost_heavy_atom_ang": 2.1, "binding_energy_eV": {"r²SCAN": 290.3, "HSE06": 290.3, "PBEsol": 290.3}, "shifts": [{"from": "free ZrCp(NMe2)3's C bonded to 3 H and N", "eV": {"r²SCAN": -0.51, "HSE06": -0.5, "PBEsol": -0.51}, "initial-state_part_in_r²SCAN_eV": 0.54, "final-state_part_in_r²SCAN_eV": -1.05}], "in_r²SCAN": {"bader_charge_without_and_with_the_hole_e": [0.39, -0.76], "species'_gain_of_bader_electrons_with_the_hole": 0.18, "range_of_the_like_atoms'_initial-state_shifts_from_this_one_eV": [0.0, 0.14], "correction_for_the_hole's_images_already_included_eV": 2.66}}, {"line": "Hf 4f7/2", "atom": "Hf8", "which_is": "surface Hf bonded to 6 O, and to N of the species", "atoms_like_it_with_itself": 3, "bond_lengths_ang": {"O": [2.09, 2.11, 2.12, 2.14, 2.15, 2.24], "species N": [2.34]}, "height_over_the_clean_face's_outermost_heavy_atom_ang": -1.3, "binding_energy_eV": {"r²SCAN": 21.54, "HSE06": 21.54, "PBEsol": 21.2}, "shifts": [{"from": "the substrate's own line", "eV": {"r²SCAN": -0.03, "HSE06": 0.0, "PBEsol": -0.04}, "initial-state_part_in_r²SCAN_eV": 0.02, "final-state_part_in_r²SCAN_eV": -0.05}], "in_r²SCAN": {"bader_charge_without_and_with_the_hole_e": [2.6, 2.71], "range_of_the_like_atoms'_initial-state_shifts_from_this_one_eV": [-0.27, 0.13], "correction_for_the_hole's_images_already_included_eV": 2.4}}, {"line": "O 1s", "atom": "O9", "which_is": "surface O bonded to 3 Hf, and to Zr of the species", "atoms_like_it_with_itself": 1, "bond_lengths_ang": {"Hf": [2.14, 2.19, 2.37], "species Zr": [2.29]}, "height_over_the_clean_face's_outermost_heavy_atom_ang": -0.6, "binding_energy_eV": {"r²SCAN": 535.4, "HSE06": 535.41, "PBEsol": 535.58}, "shifts": [{"from": "the substrate's own line", "eV": {"r²SCAN": -0.09, "HSE06": -0.07, "PBEsol": -0.08}, "initial-state_part_in_r²SCAN_eV": -0.03, "final-state_part_in_r²SCAN_eV": -0.06}], "in_r²SCAN": {"bader_charge_without_and_with_the_hole_e": [-1.35, -0.83], "correction_for_the_hole's_images_already_included_eV": 2.45}}, {"line": "O 1s", "atom": "O10", "which_is": "surface O bonded to 2 Hf, and to Zr of the species", "atoms_like_it_with_itself": 1, "bond_lengths_ang": {"Hf": [2.08, 2.29], "species Zr": [1.97]}, "height_over_the_clean_face's_outermost_heavy_atom_ang": 0.1, "binding_energy_eV": {"r²SCAN": 535.34, "HSE06": 535.32, "PBEsol": 535.5}, "shifts": [{"from": "the substrate's own line", "eV": {"r²SCAN": -0.14, "HSE06": -0.16, "PBEsol": -0.15}, "initial-state_part_in_r²SCAN_eV": -0.07, "final-state_part_in_r²SCAN_eV": -0.07}], "in_r²SCAN": {"bader_charge_without_and_with_the_hole_e": [-1.26, -0.78], "correction_for_the_hole's_images_already_included_eV": 2.51}}], "agreement_of_the_functionals": {"shifts_whose_sign_they_agree_on": 7, "shifts_whose_sign_they_disagree_on": 0, "other_shifts_within_0.1_eV_of_zero_in_one_or_more": 3, "their_mean_span": "0.04 eV, or 11% of the shifts' mean size"}, "clean_face's_top_atoms'_binding_energies_in_r²SCAN_eV": ["O bonded to 2 Hf, 0.0 Å deep: 534.35", "Hf bonded to 6 O, 1.4 Å deep: 21.67", "O bonded to 3 Hf, 0.5 Å deep: 535.17", "Hf bonded to 7 O, 1.4 Å deep: 21.33", "O bonded to 4 Hf, 2.2 Å deep: 535.37", "O bonded to 3 Hf, 1.0 Å deep: 535.04", "O bonded to 3 Hf, 2.5 Å deep: 535.28"], "structure": {"about": "In Å, with z along the outward normal. The atoms with lines are numbered, and the rest of the species and the slab's nearest atoms follow.", "cell_ang": [[11.87, 0.0, 0.0], [-4.945, 11.033, 0.0], [0.0, 0.0, 24.0]], "atoms": ["Zr1 0.00 0.00 0.00", "N2 -2.18 -0.20 0.19", "C3 2.44 2.40 0.34", "C4 0.13 2.77 0.20", "N5 -2.06 -4.57 -0.20", "C6 2.00 -0.44 1.51", "C7 -3.19 -4.69 0.69", "Hf8 1.33 1.59 -2.66", "O9 -0.60 0.98 -1.98", "O10 -0.22 -1.47 -1.28", "C 0.20 -1.82 1.77", "C -0.06 -0.62 2.48", "C 1.05 0.23 2.32", "C 1.47 -1.71 1.18", "H -0.47 -2.66 1.67", "H -0.95 -0.40 3.04", "H 1.16 1.21 2.75", "H 2.96 -0.06 1.21", "H 1.94 -2.43 0.53", "C -2.97 0.90 0.75", "C -2.69 -1.43 0.80", "H -4.03 0.79 0.51", "H -2.87 0.92 1.84", "H -2.68 1.88 0.36", "H -3.77 -1.53 0.59", "H -2.58 -1.41 1.89", "H -2.20 -2.31 0.39", "C -0.87 -5.14 0.38", "H -0.74 -4.83 1.43", "H -0.87 -6.24 0.37", "H 0.03 -4.80 -0.16", "H -3.41 -5.74 0.95", "H -3.03 -4.14 1.63", "H -4.10 -4.29 0.23", "N 1.21 1.94 -0.34", "H 0.15 3.81 -0.17", "H 0.15 2.81 1.29", "H -0.86 2.37 -0.08", "H 2.66 3.43 0.05", "H 2.33 2.40 1.43", "H 3.28 1.76 0.08", "Hf 0.74 -2.36 -2.91", "O 2.50 3.10 -3.51", "Hf -2.51 -4.54 -2.24", "O 3.28 1.10 -2.03", "O 1.68 -0.41 -3.27", "O 0.10 3.36 -2.72", "Hf -2.10 -0.60 -2.24", "O 0.87 1.48 -4.85", "O 0.24 5.77 -1.38", "Hf -1.89 2.88 -2.59", "O 3.16 4.84 -1.83", "O 2.54 -2.43 -1.82", "O -3.07 1.31 -1.99", "O -3.17 -2.36 -1.90", "O -0.49 -3.95 -2.56", "O -0.99 -1.37 -3.78", "O 5.64 4.72 -2.38", "Hf 7.52 5.28 -2.85", "Hf 4.37 3.08 -2.30", "O 5.89 2.18 -1.39", "O -1.84 2.42 -4.51", "Hf 1.37 5.01 -2.84", "O 9.41 4.85 -1.94", "Hf 2.03 -0.32 -5.39"]}, "run_times": ["the ground state of a slab in VASP, in PBEsol and then r²SCAN and then HSE06, with its answer to a field (146 atoms): 3,278 s on 16 vCPUs (Intel Xeon).", "a core hole of a slab in VASP, in PBEsol and then r²SCAN and then HSE06, 10 runs (146 atoms): 1,714 to 4,814 s each on 16 vCPUs (AMD EPYC)."]}